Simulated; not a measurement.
{"formula": "CsPbPO4", "space_group": "Pnma", "property": "relaxed structure and formation energy", "method": {"name": "r²SCAN", "program": "dft", "known_error": "On oxides and halides in our tests, it missed measured formation enthalpies by 0.07 eV per atom and volumes by 1% on average. Its competing phases and elements may have used any of our builds. Put on one zero, their energies agreed within 0.13 meV per atom in nine of ten, but about one magnetic run in fifty ended in another state."}, "notes": ["A learned potential took the relaxation's first steps, and DFT finished it. No distortion of lower symmetry was looked for, except any that an order of spins or orbitals brings, so the crystal may be unstable against one.", "The values with spin–orbit coupling rest on a further run, with no atom moved. All the others leave it out. In our tests on four compounds of Pb, formation energies lay 0.12 eV per atom below measured enthalpies on average without the coupling, and 0.03 below with it.", "The hull is built from a list of measured and predicted phases of these elements, in the same method. Most of those were relaxed by a learned potential and then loosely by DFT, which in a few left the potential's cell as it was.", "Without spin–orbit coupling, which lowers free atoms of Tl, Pb, Bi and Po, the cohesive energy is too high.", "A label such as O1 counts that element's sites, in the structure's order.", "The formation energy is relative to bcc Cs, fcc Pb, black P (measured enthalpies usually start from red P or else from white P, which lies higher) and O₂ molecules.", "Our list of phases has no other structure of this formula, so none was compared.", "The gap in r²SCAN is typically 20 to 30% too narrow, by our tests.", "With spin–orbit coupling a gap in r²SCAN is usually too narrow, so it needn't be nearer the real one than the gap without."], "structure": {"cell": {"a": 9.956, "b": 5.672, "c": 9.092}, "sites": [["Cs", "4c", 0.0235, 0.25, 0.1492], ["Pb", "4c", 0.1582, 0.25, 0.593], ["P", "4c", 0.3336, 0.25, 0.9129], ["O", "4c", 0.3981, 0.25, 0.7599], ["O", "4c", 0.4432, 0.25, 0.0351], ["O", "8d", 0.2448, 0.0267, 0.9336]], "relaxed_in": "r²SCAN", "before_relaxation": {"source": "a calculated one from the Materials Project", "space_group": "Pnma", "cell": {"a": 10.084, "b": 5.802, "c": 9.163}, "sites": [["Cs", "4c", 0.023, 0.25, 0.148], ["Pb", "4c", 0.1572, 0.25, 0.5876], ["P", "4c", 0.335, 0.25, 0.9094], ["O", "4c", 0.4034, 0.25, 0.7579], ["O", "4c", 0.4421, 0.25, 0.0346], ["O", "8d", 0.2465, 0.0295, 0.9281]]}}, "values": {"formation_energy_eV_per_atom": -2.212, "energy_above_hull_meV_per_atom": 0, "cohesive_energy_eV_per_atom": 4.82, "band_gap_eV": 4.57, "gap_is_direct": false, "least_direct_gap_eV": 4.6, "density_g_per_cm3": 5.63, "volume_Å3_per_atom": 18.34, "magnetic_order": "none", "formation_energy_with_spin_orbit_eV_per_atom": -2.167, "band_gap_with_spin_orbit_eV": 3.94, "least_direct_gap_with_spin_orbit_eV": 4.03, "dimensions_of_bonding": 3, "is_polar": false, "nearest_neighbours_Å": {"P–O": 1.53, "Pb–O": 2.34, "Cs–O": 2.98}, "neighbours": {"Cs": "10 O (7 at 2.98 to 3.21 and 3 at 3.80 to 3.92 Å) [1 more O at 4.31 Å]", "Pb": "5 O (3 at 2.34 to 2.44 and 2 at 2.83 to 2.91 Å) [2 more O at 3.06 Å]", "P": "4 O (1 at 1.53 and 3 at 1.56 Å)", "O1": "1 P at 1.53 Å, 2 Pb at 2.83 and 2.91 Å and 3 Cs (2 at 3.11 and 1 at 3.92 Å)", "O2": "1 P at 1.56 Å, 1 Pb at 2.44 Å (P–O–Pb 106°) and 1 Cs at 2.98 Å", "O3": "1 P at 1.56 Å, 1 Pb at 2.34 Å (P–O–Pb 113°) and 2 Cs at 3.19 and 3.21 Å"}, "shortest_distances_of_other_pairs_Å": {"Pb–P": 3.23, "Cs–P": 3.76, "Cs–Cs": 3.95}, "lowest_mixture_of_other_formulas": [{"formula": "Pb3(PO4)2", "space_group": "C2/c", "share_of_atoms": 0.619, "formation_energy_eV_per_atom": -2.068, "structure_is_from": "the Materials Project"}, {"formula": "Cs3PO4", "space_group": "Pnma", "share_of_atoms": 0.381, "formation_energy_eV_per_atom": -2.348, "structure_is_from": "the Materials Project"}], "energy_above_that_mixture_meV_per_atom": -38}, "notes_on_the_results": {"notes": ["Through its 5 O, Pb shares an edge with 1 P, and corners with 2 Pb (Pb–O–Pb 175°) and 3 P. Through its 4 O, P shares an edge with 1 Pb, and corners with 3 Pb. That count leaves out Cs.", "The relaxed crystal is itself among the listed phases, one from the Materials Project, and the Materials Project or the COD lists a sample in its space group.", "No moments survive from a start with parallel spins.", "The band gap is indirect, from the zone-boundary point k = (0, 0.5, 0.5) to a point near k = (0, 0.31, 0). The least direct gap lies at a point near k = (0, 0.33, 0). Here k is in the reciprocal axes of the conventional cell."]}, "run_times": {"relaxation_and_ground_state": ["The learned potential PET-MAD, first guess at the structure, which DFT may not use (28 atoms): 25 s on 4 vCPUs (Intel Xeon).", "r²SCAN single point, 2 runs (28 atoms): 13 s (12 k-points) and 42 s (24 k-points, spin-polarised) on 4 vCPUs (AMD EPYC).", "r²SCAN single point (28 atoms, 90 k-points): 12 s on 16 vCPUs (AMD EPYC).", "r²SCAN relaxation (28 atoms, 24 k-points, 8 steps): 20 s on 16 vCPUs (AMD EPYC).", "r²SCAN single point with band energies, 2 runs (28 atoms, 24 k-points): 11 s (bands at 20 k-points) and 20 s (bands at 59 k-points) on 16 vCPUs (AMD EPYC).", "r²SCAN+SOC single point with band energies, 2 runs (28 atoms, 12 k-points): 22 s (bands at 13 k-points) and 24 s (with a search for the band edges over many further k-points) on 16 vCPUs (AMD EPYC).", "Together these used 34 vCPU-minutes."]}}